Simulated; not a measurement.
{"formula": "KVF3", "space_group": "Pm-3m", "property": "band gap and magnetic moments under pressure", "method": {"name": "r²SCAN+U (U = 1 eV on V), from cells of slightly less and more volume with the shape and atoms relaxed, at 0 K", "program": "dft", "known_error": "In our tests of r²SCAN on nine mostly stiff crystals without moments, the gap's dE/d ln V was on average 1.0 eV from the measured one and its dE/dP 7 meV per GPa, though a soft crystal's error per GPa can be many times that, and those tests say nothing of a magnet's slopes."}, "notes": ["The remaining notes are on the crystal's structure and ground state.", "In our tests on five chlorides and bromides, the gap in r²SCAN with a U was up to 1.5 eV too narrow. We have tested no fluoride, whose gap may be several eV too narrow.", "r²SCAN+U can choose the wrong magnetic order, or give one to a crystal that really has none."], "caution": "Some of these results are doubtful; see the notes after them.", "values": {"gap_slope_with_pressure_meV_per_GPa": 9.5, "gap_slope_with_log_volume_eV": -0.71, "least_direct_gap_slope_with_log_volume_eV": -1.3, "log_moment_slope_with_log_volume": 0.09, "hydrostatic_bulk_modulus_GPa": 75.3}, "structure": {"cell": {"a": 4.138}, "sites": [["K", "1a", 0, 0, 0], ["V", "1b", 0.5, 0.5, 0.5], ["F", "3c", 0, 0.5, 0.5]], "relaxed_in": "r²SCAN+U (U = 1 eV on V)", "starting_structure": "a measured one from the Crystallography Open Database"}, "ground_state": {"method": "r²SCAN+U", "program": "dft", "energy_above_hull_meV_per_atom": 0, "band_gap_eV": 2.79, "magnetic_order": "antiferromagnetic"}, "notes_on_the_results": {"notes": ["With 2% less and more volume (steps of 0.02 in ln V), and the shape and atoms relaxed, in the same magnetic order, the pressure changes by +1.58 and −1.44 GPa, which is a bulk modulus of 75.3 GPa.", "The r²SCAN+U gap changes by +16 meV when squeezed and by −13 meV when stretched, so dE/d ln V is −0.71 eV and dE/dP is 9.5 meV per GPa.", "The least direct gap changes by +28 meV when squeezed and by −24 meV when stretched, so its dE/d ln V is −1.30 eV and its dE/dP is 17.2 meV per GPa.", "The integral of the spin density's size, which is 0.59 μB per atom, changes by −0.18% when squeezed and by +0.17% when stretched, so d ln m/d ln V is 0.09.", "A slope of under 1 eV in the volume is within the method's error, so even its sign is unsure."]}, "run_times": {"this_property": ["r²SCAN+U relaxation in a fixed cell, 3 runs (10 atoms, 7×7×7 k-mesh, spin-polarised, 1 step): 4 to 8 s each on 16 vCPUs (AMD EPYC), summing to 19 s.", "r²SCAN+U single point with band energies, 3 runs (10 atoms, 7×7×7 k-mesh, bands at 23 k-points, spin-polarised): 13 to 17 s each on 4 vCPUs (AMD EPYC), summing to 47 s.", "Together these used 8.2 vCPU-minutes."]}}